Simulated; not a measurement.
{"formula": "HfIr2Cu", "space_group": "P4/mmm", "property": "orbital make-up of the electronic states", "method": {"name": "r²SCAN, with Löwdin's projections of the states", "program": "our DFT code", "known_error": "In our tests on 61 crystals, our DFT code and VASP agreed within 0.05 eV on a centre and 1 point on a share nine times in ten, but another choice of orbitals often changes a share by 10 to 60% of itself, and typically moves a centre by 0.1 eV, or by 0.3 for an early metal's d and 0.7 for a metal's p."}, "notes": ["Our DFT code projects the states on free atoms' orbitals, made orthogonal by Löwdin's method, and our own script averages over energy, so counts and shares are approximate.", "A shell's centre is the mean energy of the middle 80% of its filled states, over all its element's atoms, and its marks are the means around their 10% and 90% points. Its count includes its share of the bonds, so a formally empty shell has one too.", "Energies are from the Fermi level, and states are counted down to −12 eV, or −17 for Hf 5d. A shell may have gaps between its marks, so its centre is a mean and needn't be a level. Weight in a distant band can pull a mark far out, and the centre too.", "Densities of states are of both spins, and are converged to about 5%, except beside narrow peaks and in dips. Those at the Fermi level are averaged over about 0.1 eV, so beside a steep edge they take in its tail.", "The rest of the states lies in shells that aren't named, such as most elements' outer s, or in no orbital, as between the atoms. Most metals' empty p shells aren't projected on, so their neighbours' counts and shares take in part of that weight.", "These states are calculated without spin–orbit coupling, which would split Hf 5d and Ir 5d."], "values": {"filled_shells": {"Hf 5d": {"electrons_per_atom": 3.1, "centre_eV": -3.39, "lower_mark_eV": -5.7, "upper_mark_eV": -0.9}, "Ir 5d": {"electrons_per_atom": 8.1, "centre_eV": -2.8, "lower_mark_eV": -5.1, "upper_mark_eV": -0.6}, "Cu 3d": {"electrons_per_atom": 9.6, "centre_eV": -3.0, "lower_mark_eV": -4.5, "upper_mark_eV": -1.6}}, "states_at_the_fermi_level_per_eV_per_atom": 0.87, "mean_states_per_eV_per_atom_in_ranges_from_the_fermi_level": {"−1.5 to 0 eV": 0.95, "−0.3 to 0 eV": 1.11, "0 to 0.3 eV": 0.46, "0 to 1.5 eV": 0.26}, "shares_at_the_fermi_level_percent": {"Ir 5d": 72, "Cu 3d": 13, "Hf 5d": 6, "the rest": 9}, "states_at_the_fermi_level_per_eV_per_atom_of_its_element": {"Hf 5d": 0.21, "Ir 5d": 1.25, "Cu 3d": 0.45}}, "structure": {"cell": {"a": 3.984, "c": 3.743}, "sites": [["Hf", "1a", 0, 0, 0], ["Ir", "2e", 0, 0.5, 0.5], ["Cu", "1c", 0.5, 0.5, 0]], "relaxed_in": "r²SCAN", "starting_structure": "a calculated one from the Alexandria database"}, "ground_state": {"method": "r²SCAN", "program": "our DFT code", "energy_above_hull_meV_per_atom": 51, "magnetic_order": "none"}, "notes_on_the_results": {"notes": ["Within 1.5 eV of the Fermi level the density of states, per eV and atom and averaged over about 0.1 eV, is highest (1.14) at −0.10 eV. Within 1.5 eV of the Fermi level it is lowest (0.11) at +0.70 eV."]}, "run_times": {"this_property": ["Our DFT code, r²SCAN single point with density of states (4 atoms, 810 k-points, 5,202-point k-mesh for the density of states): 24 s on 4 vCPUs (AMD EPYC)."]}}